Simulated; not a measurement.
{"formula": "MgPt2Ge", "space_group": "Cmcm", "property": "Bader charges", "method": {"name": "r²SCAN, with Bader's analysis of the density", "program": "our DFT code", "known_error": "In our tests on over 100 crystals, our DFT code's and VASP's mean charges of an element differed by 0.01 e in the median, and by about 0.3 e at most, in perchlorates, where our DFT code's match a calculation with all the electrons."}, "notes": ["A Bader charge is not an oxidation state: in a salt it's usually smaller, and in an alloy it also counts how the atoms share the space.", "Our own script averages the atoms' charges, and gives any maximum of the density on a bond between two like atoms of a non-metal or metalloid to those atoms.", "Electrons between the atoms, as in an electride, count as an atom's unless the density has a maximum there.", "The values leave out spin–orbit coupling."], "structure": {"cell": {"a": 3.398, "b": 10.636, "c": 7.129}, "sites": [["Mg", "4c", 0, 0.0284, 0.25], ["Pt", "8f", 0, 0.3705, 0.0448], ["Ge", "4c", 0, 0.7555, 0.25]], "relaxed_in": "r²SCAN", "starting_structure": "a calculated one from the Alexandria database"}, "values": {"mean_charges_e": {"Mg": 1.65, "Pt": -1.05, "Ge": 0.45}, "mean_basin_volumes_Å3": {"Mg": 5.5, "Pt": 22.6, "Ge": 13.8}}, "ground_state": {"method": "r²SCAN", "program": "our DFT code", "energy_above_hull_meV_per_atom": 48, "magnetic_order": "none"}, "run_times": {"this_property": ["Our DFT code, r²SCAN single point with Bader charges (8 atoms, 750 k-points): 25 s on 4 vCPUs (AMD EPYC)."]}}